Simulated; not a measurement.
{"formula": "RbLiSnS2", "space_group": "C2/m", "property": "effective masses", "method": {"name": "r²SCAN+rVV10 without spin–orbit coupling or phonons, as the bare bands' conductivity masses, averaged over each edge's carriers at 300 K", "program": "The DFT code and BoltzTraP2 26.3.1", "known_error": "In our tests against HSE06 with spin–orbit coupling, r²SCAN's mean masses were 8% off for the electrons of 12 semiconductors and 13% off for the holes of nine, which were mostly too light."}, "notes": ["The layers lie in the bc plane.", "A carrier's mass is the harmonic mean over directions.", "The distance to the next band is the least at one k-point, among the states within 0.1 eV of the edge.", "Coordinates of k are in the reciprocal axes of the conventional cell.", "The remaining notes are on the crystal's structure and ground state.", "The gap in r²SCAN+rVV10 is typically 20 to 30% too narrow, by our tests."], "caution": "The crystal's structure or ground state is in some doubt; see the notes after the results.", "values": {"electron_mass_mₑ": 0.35, "electron_masses_by_direction_mₑ": {"along b": 0.2, "at 7° from a": 0.5, "at 7° from the normal to the ab plane": 0.65}, "electron_mass_within_layers_mₑ": 0.3, "electron_density_of_states_mass_mₑ": 0.39, "effective_density_of_conduction_states_at_300_K_per_cm3": 6.1e+18, "conduction_bottom_at": "zone-boundary point k = (1, 0, 0)", "distance_to_the_next_conduction_band_eV": 0.53, "hole_mass_mₑ": 1.7, "hole_masses_by_direction_mₑ": {"at 26° from [101]": 0.83, "at 3° from [10−1]": 3.3, "along b": 3.9}, "hole_mass_within_layers_mₑ": 2.0, "hole_density_of_states_mass_mₑ": 3.1, "effective_density_of_valence_states_at_300_K_per_cm3": 1.4e+20, "valence_top_at": "near k = (0, 0.18, 0)", "distance_to_the_next_valence_band_eV": 0.55}, "structure": {"cell": {"a": 15.264, "b": 3.972, "c": 9.264, "beta": 107.07}, "sites": [["Rb", "4i", 0.1399, 0, 0.2545], ["Li", "4i", 0.2022, 0, 0.9082], ["Sn", "4i", 0.4343, 0, 0.3167], ["S", "4i", 0.1637, 0, 0.6321], ["S", "4i", 0.3653, 0, 1.0339]], "relaxed_in": "r²SCAN+rVV10", "starting_structure": "a calculated one from the Alexandria database"}, "ground_state": {"method": "r²SCAN+rVV10", "program": "dft", "energy_above_hull_meV_per_atom": 30, "magnetic_order": "none"}, "notes_on_the_results": {"notes": ["The remaining notes are on the crystal's structure and ground state.", "The crystal's relaxation moved far from the starting structure."]}, "run_times": {"this_property": ["r²SCAN+rVV10 single point with band energies, 5 runs (10 atoms, 36 k-points): from 6 s (bands at 64 k-points) to 12 s (bands at 320 k-points) on 16 vCPUs (Intel Xeon), summing to 50 s.", "r²SCAN+rVV10 single point with band energies, 2 runs (10 atoms, 36 k-points): 8 s (bands at 1 k-point) and 17 s (bands at 35 k-points) on 4 vCPUs (Intel Xeon).", "BoltzTraP2, band interpolation and Boltzmann transport (10 atoms, 3 bands, 596 irreducible k-points): 23 s on 4 vCPUs (AMD EPYC).", "Together these used 17 vCPU-minutes."]}}